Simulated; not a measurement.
{"formula": "LaNi2Ga2", "space_group": "Fddd", "property": "optical response and colour of a metal", "method": {"name": "r²SCAN", "program": "dft", "known_error": "In our tests on 21 metals, its reflectance near 633 nm missed the measured one by 4 percentage points in the median, but by 19 to 28 in copper, TiN and AuAl₂, and in an earlier test by 38 in VN."}, "notes": ["The spectrum is that of independent particles, without local fields or spin–orbit coupling. The free electrons' damping isn't calculated, but taken as 0.1 eV. The transitions between bands are smeared by 0.1 eV, and their lifetimes, which would smooth peaks and dips, are left out.", "A reflectance is a flat surface's at normal incidence, and the colour is that of its mirror reflection in daylight. They and ε are means over polarisations. The film is free-standing and has that mean ε, and the sunlight is AM1.5G. The sphere is far smaller than the wavelength, and a value for a range is a mean over photon energy.", "r²SCAN misplaces the f levels of La, so the transitions from or to them are unreliable.", "The lowest plasmon is taken as the first energy at which ε₁ rises through zero with an ε₂ under 2, or under 5 if that zero is sharp. The strongest peak of energy loss can lie far higher. Over 8 eV ε₁ often grazes zero, so the plasmon can be many eV wide, and another zero could have counted. Its energy hasn't been tested against measurement."], "caution": "The crystal's structure or ground state is in some doubt; see the notes after the results.", "structure": {"origin_choice": 2, "cell": {"a": 5.237, "b": 10.53, "c": 12.843}, "sites": [["La", "8a", 0.125, 0.125, 0.125], ["Ni", "16g", 0.125, 0.125, 0.5227], ["Ga", "16f", 0.125, 0.4336, 0.125]], "relaxed_in": "r²SCAN", "starting_structure": "a calculated one from the Alexandria database"}, "values": {"unscreened_plasma_energy_of_free_electrons_eV": 3.38, "least_unscreened_plasma_energy_over_polarisations_eV": 2.9, "polarisation_of_plasmon_and_onset": "along a", "lowest_plasmon_eV": 13.65, "interband_onset_eV": null, "reflectance_percent": {"450 nm": 46, "550 nm": 48, "633 nm": 52, "650 nm": 53}, "permittivity_at_633_nm": {"ε1": -2.7, "ε2": 14}, "interband_ε2": {"0.5 eV": 98, "0.75 eV": 53, "1 eV": 28, "1.25 eV": 19, "1.5 eV": 18, "2 eV": 13, "3 eV": 10, "5 eV": 8.1}, "plasmonic_quality_−ε1/ε2_at_633_nm": 0.2, "colour_CIELAB": {"L*": 75, "a*": 3, "b*": 3, "C*": 4}, "sunlight_absorbed_by_an_opaque_piece_percent": 42, "daylight_through_a_10_nm_film_percent": 34, "width_of_hyperbolic_range_eV": 0.0, "absorption_of_a_small_sphere_in_water_um2_per_um3": {"400 to 700 nm": 20, "700 to 1350 nm": 6.8}, "mean_interband_ε2_from_800_to_2500_nm": 37}, "ground_state": {"method": "r²SCAN", "program": "dft", "energy_above_hull_meV_per_atom": 20, "magnetic_order": "none"}, "notes_on_the_results": {"notes": ["The free electrons' plasma energy is 3.38 eV (4.0 along a, 3.1 along b and 2.9 along c). The plasmon is given for light polarised along a, where the crystal conducts best. That polarisation's ε₁ first rises through zero at 2.96 eV, but with an ε₂ of 11 that is too damped to count as a plasmon. The lowest zero that is sharp, or has little loss, is the plasmon at 13.65 eV.", "Up to 8 eV, the mean ε₂ of the transitions between bands has a local peak of 11 at 4.2 eV. For light polarised along a, the ε₂ of the transitions between bands is already over 1 at 0.3 eV, the lowest energy that is looked at, so no onset is given. A clear window, in which it stays under 1 just above the plasmon, is looked for only where the plasmon lies under 5 eV.", "At 633 nm, by axis, ε is −7.0 + 15i along a, 0.64 + 15i along b and −1.7 + 12i along c. Depending on the polarisation, it reflects 60% along a, 48% along b and 48% along c, a contrast of 12 points.", "The absorption of a small sphere of it in water has no strong, clear peak between 0.5 and 5 eV, but rises to 64 μm² per μm³ by 5 eV. The sphere's plasmon needs ε₁ near −3.5 and a small ε₂.", "From 1.84 eV to 2.70 eV, ε₁ is negative for one polarisation and positive for another, and that is the widest of several such stretches. But to count as hyperbolic it has to be larger in size than ε₂ in both, and no such range is 0.05 eV wide. Within that stretch it comes nearest at 2.44 eV, where ε is −1.4 + 12i along a, −0.09 + 13i along b and 1.5 + 12i along c.", "The remaining notes are on the crystal's structure and ground state.", "Another structure of this formula, one built by analogy with a form of LaPd₂Ga₂, in space group P4/nmm, lies 10 meV per atom below the crystal."]}, "run_times": {"this_property": ["r²SCAN single point with independent-particle optics (10 atoms, 320 k-points, 80-point k-mesh for the optics, 173 bands, k·p interpolation between the k-points): 1.9 min on 4 vCPUs (AMD EPYC)."]}}